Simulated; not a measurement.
{"series": "A metal's adatom takes a ligand from the terrace and desorbs (the metal and its face: Al on Al(111); the element that it takes: I; its other ligands, which are O atoms: 0; the atoms of that element on the cell's terrace: 4)", "what_changes": "the atoms of that element that it already has", "about": "These values are gathered from the members' own records, and the series may have further members that aren't given here. A pair of members is compared in the methods that have both. The methods disagree on it if two put it in opposite orders, each by more than any stated margin, and it's otherwise too close to tell if one is within that margin. Signs are counted likewise. A percentage is null where the mean size is within the margin. Agreement between methods doesn't show that they're right.", "quantities": [{"quantity": "the barrier to the ligand's uptake, from the lowest earlier minimum, in eV", "methods_and_checks": ["Plane-wave PAW DFT on slabs in the DFT code, with no zero-point terms. A learned potential proposed the structures, r²SCAN+rVV10 converged them, and any other method is a single point on those. This sort of step hasn't been checked against measurements. In a related check of 14 measured bonds of H, O, Cl and I atoms to metals, r²SCAN+rVV10 overbound by a mean 12% (28% in the four with a halogen), where RPBE erred by 5%. RPBE has no dispersion term, so can put a state that dispersion binds, as it does a large adsorbed molecule, far too high. The methods' agreement is therefore also counted without it. Each member's path starts from just one arrangement. So a difference of several tenths of an eV, or as much as a barrier itself, may only reflect the side from which the ligand comes, or a missed path."], "members": [{"member": "1", "note": "Its own record lists a doubt. The barrier's saddle is that of the approach across the terrace, with the new bond's atoms still 3.9 Å apart.", "r²SCAN+rVV10": 0.02, "rev-vdW-DF2": 0.03, "RPBE": 0.04}, {"member": "2", "note": "Its own record lists a doubt.", "r²SCAN+rVV10": 0.01, "rev-vdW-DF2": -0.01, "RPBE": 0.0}], "agreement": {"margin": 0.03, "all methods but RPBE": {"on_each_member's_sign": {"agree": 0, "disagree": 0, "too_close_to_tell": 2}, "on_each_pair's_order": {"agree": 0, "disagree": 0, "too_close_to_tell": 1}}, "all methods": {"on_each_member's_sign": {"agree": 0, "disagree": 0, "too_close_to_tell": 2}, "on_each_pair's_order": {"agree": 0, "disagree": 0, "too_close_to_tell": 1}}, "rev-vdW-DF2 against r²SCAN+rVV10": {"on_each_member's_sign": {"agree": 0, "disagree": 0, "too_close_to_tell": 2}, "on_each_pair's_order": {"agree": 0, "disagree": 0, "too_close_to_tell": 1}, "mean_difference": -0.005, "mean_absolute_difference_as_percent_of_the_mean_size": null, "mean_absolute_difference_in_changes_between_members_as_percent_of_their_mean_size": null}, "RPBE against r²SCAN+rVV10": {"on_each_member's_sign": {"agree": 0, "disagree": 0, "too_close_to_tell": 2}, "on_each_pair's_order": {"agree": 0, "disagree": 0, "too_close_to_tell": 1}, "mean_difference": 0.005, "mean_absolute_difference_as_percent_of_the_mean_size": null, "mean_absolute_difference_in_changes_between_members_as_percent_of_their_mean_size": null}}}, {"quantity": "the reaction energy of the ligand's uptake, to the lowest adsorbed product found, in eV", "methods_and_checks": ["Plane-wave PAW DFT on slabs in the DFT code, with no zero-point terms. A learned potential proposed the structures, r²SCAN+rVV10 converged them, and any other method is a single point on those. This sort of step hasn't been checked against measurements. In a related check of 14 measured bonds of H, O, Cl and I atoms to metals, r²SCAN+rVV10 overbound by a mean 12% (28% in the four with a halogen), where RPBE erred by 5%. RPBE has no dispersion term, so can put a state that dispersion binds, as it does a large adsorbed molecule, far too high. The methods' agreement is therefore also counted without it."], "members": [{"member": "1", "note": "Its own record lists a doubt.", "r²SCAN+rVV10": -0.3, "rev-vdW-DF2": -0.26, "RPBE": -0.21}, {"member": "2", "note": "Its own record lists a doubt.", "r²SCAN+rVV10": -0.32, "rev-vdW-DF2": -0.32, "RPBE": -0.26}], "agreement": {"margin": 0.03, "all methods but RPBE": {"on_each_member's_sign": {"agree": 2, "disagree": 0}, "on_each_pair's_order": {"agree": 0, "disagree": 0, "too_close_to_tell": 1}}, "all methods": {"on_each_member's_sign": {"agree": 2, "disagree": 0}, "on_each_pair's_order": {"agree": 0, "disagree": 0, "too_close_to_tell": 1}}, "rev-vdW-DF2 against r²SCAN+rVV10": {"on_each_member's_sign": {"agree": 2, "disagree": 0}, "on_each_pair's_order": {"agree": 0, "disagree": 0, "too_close_to_tell": 1}, "mean_difference": 0.02, "mean_absolute_difference_as_percent_of_the_mean_size": 6.5, "mean_absolute_difference_in_changes_between_members_as_percent_of_their_mean_size": null}, "RPBE against r²SCAN+rVV10": {"on_each_member's_sign": {"agree": 2, "disagree": 0}, "on_each_pair's_order": {"agree": 0, "disagree": 0, "too_close_to_tell": 1}, "mean_difference": 0.075, "mean_absolute_difference_as_percent_of_the_mean_size": 24.2, "mean_absolute_difference_in_changes_between_members_as_percent_of_their_mean_size": null}}}, {"quantity": "the desorption energy of the lowest adsorbed product found, in eV", "methods_and_checks": ["Plane-wave PAW DFT on slabs in the DFT code, with no zero-point terms. A learned potential proposed the structures, r²SCAN+rVV10 converged them, and any other method is a single point on those. This sort of step hasn't been checked against measurements. In a related check of 14 measured bonds of H, O, Cl and I atoms to metals, r²SCAN+rVV10 overbound by a mean 12% (28% in the four with a halogen), where RPBE erred by 5%. RPBE has no dispersion term, so can put a state that dispersion binds, as it does a large adsorbed molecule, far too high. The methods' agreement is therefore also counted without it."], "members": [{"member": "1", "note": "Its own record lists a doubt.", "r²SCAN+rVV10": 2.52, "rev-vdW-DF2": 2.46, "RPBE": 1.42}, {"member": "2", "note": "Its own record lists a doubt.", "r²SCAN+rVV10": 1.82, "rev-vdW-DF2": 1.87, "RPBE": 0.21}], "agreement": {"margin": 0.03, "all methods but RPBE": {"on_each_member's_sign": {"agree": 2, "disagree": 0}, "on_each_pair's_order": {"agree": 1, "disagree": 0}}, "all methods": {"on_each_member's_sign": {"agree": 2, "disagree": 0}, "on_each_pair's_order": {"agree": 1, "disagree": 0}}, "rev-vdW-DF2 against r²SCAN+rVV10": {"on_each_member's_sign": {"agree": 2, "disagree": 0}, "on_each_pair's_order": {"agree": 1, "disagree": 0}, "mean_difference": -0.005, "mean_absolute_difference_as_percent_of_the_mean_size": 2.5, "mean_absolute_difference_in_changes_between_members_as_percent_of_their_mean_size": 15.7}, "RPBE against r²SCAN+rVV10": {"on_each_member's_sign": {"agree": 2, "disagree": 0}, "on_each_pair's_order": {"agree": 1, "disagree": 0}, "mean_difference": -1.35, "mean_absolute_difference_as_percent_of_the_mean_size": 62.4, "mean_absolute_difference_in_changes_between_members_as_percent_of_their_mean_size": 72.9}}}, {"quantity": "the reaction energy, to the product in the gas, in eV", "methods_and_checks": ["Plane-wave PAW DFT on slabs in the DFT code, with no zero-point terms. A learned potential proposed the structures, r²SCAN+rVV10 converged them, and any other method is a single point on those. This sort of step hasn't been checked against measurements. In a related check of 14 measured bonds of H, O, Cl and I atoms to metals, r²SCAN+rVV10 overbound by a mean 12% (28% in the four with a halogen), where RPBE erred by 5%. RPBE has no dispersion term, so can put a state that dispersion binds, as it does a large adsorbed molecule, far too high. The methods' agreement is therefore also counted without it."], "members": [{"member": "1", "note": "Its own record lists a doubt.", "r²SCAN+rVV10": 2.22, "rev-vdW-DF2": 2.2, "RPBE": 1.22}, {"member": "2", "note": "Its own record lists a doubt.", "r²SCAN+rVV10": 1.5, "rev-vdW-DF2": 1.55, "RPBE": -0.04}], "agreement": {"margin": 0.03, "all methods but RPBE": {"on_each_member's_sign": {"agree": 2, "disagree": 0}, "on_each_pair's_order": {"agree": 1, "disagree": 0}}, "all methods": {"on_each_member's_sign": {"agree": 1, "disagree": 1}, "on_each_pair's_order": {"agree": 1, "disagree": 0}}, "rev-vdW-DF2 against r²SCAN+rVV10": {"on_each_member's_sign": {"agree": 2, "disagree": 0}, "on_each_pair's_order": {"agree": 1, "disagree": 0}, "mean_difference": 0.015, "mean_absolute_difference_as_percent_of_the_mean_size": 1.9, "mean_absolute_difference_in_changes_between_members_as_percent_of_their_mean_size": 9.7}, "RPBE against r²SCAN+rVV10": {"on_each_member's_sign": {"agree": 1, "disagree": 1}, "on_each_pair's_order": {"agree": 1, "disagree": 0}, "mean_difference": -1.27, "mean_absolute_difference_as_percent_of_the_mean_size": 68.3, "mean_absolute_difference_in_changes_between_members_as_percent_of_their_mean_size": 75.0}}}]}